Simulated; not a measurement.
{"material": "amorphous SiO₂/largely crystalline HfO₂ with an oxide layer of 75% Zr and 25% Gd", "family": "dipole layers between amorphous silica and largely crystalline hafnia", "design": {"dopant": "Gd", "codopant": "Zr", "share": 75}, "added_cations_1e14_per_cm2": {"Gd": 1.81, "Zr": 5.44}, "method": "Learned potentials made this structure. NEP89 quenched the two films, and PET-MAD relaxed them, and then, with every mass set to 25 u, melted the middle of the stack at 5000 K, held it at 3200 K for 4.5 ps, cooled it to 1400 K in 9 ps and then to 100 K, and relaxed it. r²SCAN in VASP at 420 eV (PAW, Γ point, dipole correction) then relaxed it for up to 12 steps, towards 0.12 eV/Å. Atoms tagged 0 stayed where the potentials put them, and those tagged 2 moved as one body. A threshold shift is the vacuum step of a blank, which is the same stack with a layer of HfO₂, less this stack's. The learned potential is poor for open 4f shells, so it melted Y in place of Gd, and only the DFT relaxation tells the two apart. There Gd is trivalent, with its 4f electrons held in the core, so their levels are left out of the gap. Our DFT code has no PAW file of Eu, Gd or Yb with 4f in the core, so VASP calculated these cells. The undoped ones are our DFT code's.", "check_against_measurements": "This method missed its check: for six elements, differences between mean shifts were 0.32 V off, where 0.25 was allowed and predicting no change gives 0.44. That supports a large change's direction, and not its size. The other quantities are unchecked. Measured with Gd alone, in other stacks: about −0.35 V from a cap of unknown dose, though +0.11 V without the gate's silicon overlayer (Caraveo-Frescas et al., Applied Physics Letters, 2012). No measured shift was compared for Zr.", "limits": "There is no silicon channel, gate metal or fixed charge, and the layer was put at the interface by hand. The potentials have no explicit long-range electrostatics. PET-MAD's energies favour large dipoles more than r²SCAN's do, so it probably exaggerates differences between layers. The slab's free faces can set its gap. The melt's height is fixed by an assumed volume for each oxide, which the added thickness mostly repeats.", "note": "This is one small glass. Its step scatters from glass to glass by 0.6 to 1.2 V, depending on the layer, so only the mean of many is a prediction. A state's shares are of its weight inside VASP's PAW spheres, and another division would give other shares.", "zero_of_the_shifts": "The blank only adds HfO₂ to HfO₂, which should shift nothing, yet its vacuum step lies 0.26 ± 0.05 V from that of the stack with no layer, for an unknown cause. So the zero of these shifts is unsure by about that much, and those from the blank were mostly more negative than the measured ones. This layer's mean shift is negative from the blank and positive from the stack with no layer, so the calculation doesn't show which way it moves a threshold.", "threshold_shift_of_all_cells_V": {"mean": -0.094, "standard_error": 0.072, "cells": 128, "mean_from_the_stack_with_no_layer": 0.171}, "r2SCAN": {"vacuum_step_hafnia_less_silica_eV": -0.927, "slab_gap_eV": 3.742, "highest_filled_state_shares": {"O": 0.94, "Si": 0.0, "Hf": 0.04, "Zr": 0.01, "Gd": 0.0}, "lowest_empty_state_shares": {"O": 0.13, "Si": 0.0, "Hf": 0.43, "Zr": 0.44, "Gd": 0.0}, "threshold_shift_V": -0.363, "largest_force_left_eV_per_angstrom": 0.073, "dopants": {"Gd": {"effective_coordination_number": 5.39, "oxygen_bond_angstrom": 2.286, "share_of_its_oxygens_on_Si": 0.78, "share_of_its_oxygens_on_Hf": 0.11}, "Zr": {"effective_coordination_number": 4.47, "oxygen_bond_angstrom": 2.02, "share_of_its_oxygens_on_Si": 0.46, "share_of_its_oxygens_on_Hf": 0.46}}, "Si_O_Si_bridges": 39, "oxygens_on_one_Si": 18, "O_O_bonds": 0}, "structure_from_the_learned_potentials": {"cell_angstrom": [10.5, 10.5, 29.0], "elements": "O O O Si O Si Si Si Si O O O Si O O Si O O Si O Si O O Si O Si O Si O Si O O O O O Si O O Si O Si O O O O O O Si O O O O O O O Si O Si Si Si Si O Si O O O O O Si O O O O Hf O Hf Hf O O O O O O O O O Hf Hf O O O Hf O Hf O O O O Hf O Hf O O O Hf O Hf Hf O O O O Hf Hf Hf O Hf Hf O Hf O O O Hf Hf Hf O O O Hf O Hf O O O O O O O O Hf O O O O O Zr O Zr Gd O O Zr Zr Zr O Zr O O O O O O Gd O O O", "tags": "10100111100101111100001100001000111111010101001000010001111010110101010022122122122221112121112222212211211121221221111211112212122111212111122211111111111111111111111", "positions_angstrom": [[3.062, 5.07, 10.032], [8.64, 5.703, 7.44], [2.374, 9.844, 9.126], [5.654, 4.928, 6.63], [6.681, 10.021, 8.739], [5.368, 0.302, 8.383], [9.012, 8.179, 13.903], [3.733, 6.42, 13.924], [1.704, 4.838, 9.182], [6.353, 4.644, 8.076], [8.553, 8.902, 7.322], [8.308, 4.64, 9.822], [1.719, 0.686, 8.421], [10.039, 0.158, 12.205], [8.714, 8.447, 12.321], [9.729, 9.293, 11.371], [4.7, 0.857, 9.735], [1.188, 2.19, 12.194], [2.967, 1.622, 5.852], [2.766, 3.223, 5.541], [8.082, 9.222, 8.819], [2.188, 3.916, 7.91], [7.336, 7.884, 9.563], [0.438, 2.59, 10.84], [8.873, 7.211, 5.293], [7.969, 4.474, 8.287], [9.904, 9.843, 5.281], [2.728, 4.519, 6.494], [6.902, 3.688, 11.85], [0.227, 0.651, 5.822], [0.451, 7.987, 6.662], [4.494, 1.259, 5.358], [0.104, 0.494, 16.033], [9.138, 9.744, 9.885], [0.702, 4.014, 10.125], [3.528, 8.762, 8.572], [1.147, 1.448, 9.768], [5.76, 6.039, 10.627], [8.563, 2.838, 5.899], [4.058, 10.222, 11.879], [8.208, 5.837, 5.869], [9.063, 4.941, 12.495], [2.876, 1.287, 7.446], [4.522, 2.485, 11.73], [8.455, 3.114, 7.513], [5.592, 3.574, 5.765], [8.872, 9.616, 14.784], [9.53, 8.482, 6.108], [0.432, 0.506, 7.437], [6.58, 5.996, 5.822], [1.726, 0.815, 5.16], [3.536, 7.884, 13.113], [4.114, 5.325, 6.756], [0.811, 6.047, 8.448], [7.326, 1.817, 5.484], [5.95, 7.616, 10.392], [6.449, 0.731, 11.937], [4.982, 0.998, 11.314], [4.73, 8.974, 12.798], [1.43, 6.865, 7.196], [9.593, 9.776, 16.303], [1.761, 5.754, 6.045], [8.451, 4.055, 11.327], [9.316, 2.654, 11.085], [8.563, 4.352, 5.213], [5.095, 6.55, 14.769], [5.712, 1.647, 7.597], [4.439, 9.708, 7.606], [5.797, 2.002, 6.026], [5.89, 8.348, 11.871], [2.737, 7.598, 7.827], [9.898, 2.016, 5.518], [8.238, 3.077, 22.027], [9.712, 10.076, 23.412], [1.77, 10.146, 18.29], [9.714, 3.076, 23.412], [1.875, 8.326, 22.308], [9.17, 3.244, 18.517], [0.508, 4.824, 23.779], [2.988, 6.576, 22.024], [1.614, 1.398, 20.178], [5.709, 6.578, 21.83], [8.567, 1.327, 23.84], [3.316, 4.826, 23.838], [8.236, 6.579, 22.028], [4.956, 9.677, 14.225], [5.408, 3.265, 19.791], [2.903, 8.205, 18.078], [0.507, 8.327, 23.782], [1.482, 6.522, 18.038], [5.708, 10.076, 21.831], [8.128, 8.029, 18.308], [6.969, 4.511, 20.096], [0.322, 6.723, 19.716], [0.461, 3.075, 21.824], [5.756, 1.326, 23.787], [2.99, 3.076, 22.023], [8.567, 8.328, 23.84], [4.462, 3.075, 23.414], [7.05, 8.777, 19.878], [7.125, 1.327, 22.316], [3.314, 1.327, 23.837], [4.083, 3.277, 17.713], [4.382, 8.822, 16.789], [7.126, 4.827, 22.314], [6.635, 2.978, 18.039], [2.876, 4.851, 18.438], [0.375, 10.028, 19.743], [0.459, 10.075, 21.825], [1.236, 4.836, 20.072], [0.459, 6.577, 21.825], [8.568, 4.829, 23.839], [3.208, 9.875, 15.273], [7.123, 8.328, 22.317], [1.877, 4.824, 22.308], [9.643, 1.163, 19.854], [8.057, 1.452, 18.588], [2.719, 1.446, 18.372], [9.914, 8.242, 16.816], [4.459, 10.076, 23.415], [9.677, 8.455, 19.701], [3.541, 0.951, 16.53], [2.456, 6.12, 14.84], [7.763, 4.808, 18.139], [1.876, 1.326, 22.308], [9.712, 6.577, 23.411], [4.124, 8.967, 19.429], [5.756, 4.825, 23.784], [5.732, 2.268, 14.847], [4.459, 6.575, 23.414], [5.711, 3.075, 21.83], [5.598, 10.133, 19.666], [0.076, 7.772, 14.097], [3.959, 4.583, 20.001], [3.314, 8.326, 23.836], [9.207, 6.154, 18.665], [0.507, 1.327, 23.779], [6.898, 1.388, 20.21], [1.657, 8.266, 20.124], [7.126, 8.51, 16.692], [0.256, 2.964, 19.736], [2.987, 10.076, 22.024], [8.236, 10.077, 22.028], [5.755, 8.326, 23.789], [0.69, 8.705, 11.119], [7.492, 4.733, 16.166], [5.632, 7.27, 16.544], [6.705, 6.509, 18.157], [4.602, 4.546, 11.193], [1.803, 10.419, 11.679], [8.135, 6.946, 14.451], [8.838, 10.256, 17.726], [0.809, 6.905, 15.686], [5.348, 1.962, 16.714], [8.672, 4.994, 14.553], [3.96, 6.406, 17.733], [6.864, 2.197, 13.237], [2.037, 8.528, 16.165], [4.546, 8.183, 9.679], [6.282, 0.502, 17.801], [10.305, 5.149, 15.541], [3.952, 5.239, 12.835], [1.563, 3.095, 18.191], [10.466, 1.244, 13.989], [8.586, 2.609, 14.075], [1.994, 0.092, 13.89], [4.33, 1.41, 19.544]]}, "structure_after_r2SCAN": {"cell_angstrom": [10.5, 10.5, 29.0], "elements": "O O O Si O Si Si Si Si O O O Si O O Si O O Si O Si O O Si O Si O Si O Si O O O O O Si O O Si O Si O O O O O O Si O O O O O O O Si O Si Si Si Si O Si O O O O O Si O O O O Hf O Hf Hf O O O O O O O O O Hf Hf O O O Hf O Hf O O O O Hf O Hf O O O Hf O Hf Hf O O O O Hf Hf Hf O Hf Hf O Hf O O O Hf Hf Hf O O O Hf O Hf O O O O O O O O Hf O O O O O Zr O Zr Gd O O Zr Zr Zr O Zr O O O O O O Gd O O O", "tags": "10100111100101111100001100001000111111010101001000010001111010110101010022122122122221112121112222212211211121221221111211112212122111212111122211111111111111111111111", "positions_angstrom": [[3.072, 5.063, 10.026], [8.64, 5.703, 7.44], [2.391, 9.843, 9.113], [5.654, 4.928, 6.63], [6.681, 10.021, 8.739], [5.368, 0.288, 8.359], [9.017, 8.204, 13.881], [3.779, 6.378, 13.845], [1.709, 4.845, 9.178], [6.353, 4.644, 8.076], [8.553, 8.902, 7.322], [8.346, 4.644, 9.806], [1.719, 0.686, 8.421], [10.079, 0.214, 12.18], [8.719, 8.512, 12.309], [9.743, 9.339, 11.361], [4.677, 0.827, 9.705], [1.27, 2.242, 12.152], [2.967, 1.622, 5.852], [2.766, 3.223, 5.541], [8.082, 9.222, 8.819], [2.188, 3.916, 7.91], [7.354, 7.856, 9.506], [0.461, 2.598, 10.821], [8.873, 7.211, 5.293], [7.969, 4.474, 8.287], [9.904, 9.843, 5.281], [2.728, 4.519, 6.494], [6.961, 3.701, 11.828], [0.227, 0.651, 5.822], [0.451, 7.987, 6.662], [4.494, 1.259, 5.358], [0.166, 0.534, 15.983], [9.125, 9.767, 9.883], [0.695, 4.015, 10.096], [3.544, 8.756, 8.557], [1.146, 1.451, 9.754], [5.785, 5.985, 10.561], [8.563, 2.838, 5.899], [4.156, 10.168, 11.839], [8.208, 5.837, 5.869], [9.13, 5.004, 12.443], [2.876, 1.287, 7.446], [4.592, 2.433, 11.692], [8.455, 3.114, 7.513], [5.592, 3.574, 5.765], [8.923, 9.638, 14.764], [9.53, 8.482, 6.108], [0.432, 0.506, 7.437], [6.58, 5.996, 5.822], [1.726, 0.815, 5.16], [3.589, 7.802, 12.973], [4.114, 5.325, 6.756], [0.811, 6.047, 8.448], [7.326, 1.817, 5.484], [5.98, 7.563, 10.336], [6.554, 0.704, 11.803], [5.054, 0.951, 11.266], [4.794, 8.892, 12.724], [1.43, 6.865, 7.196], [9.674, 9.8, 16.259], [1.761, 5.754, 6.045], [8.501, 4.089, 11.31], [9.339, 2.663, 11.096], [8.563, 4.352, 5.213], [5.125, 6.551, 14.705], [5.712, 1.647, 7.597], [4.446, 9.694, 7.574], [5.797, 2.002, 6.026], [5.965, 8.283, 11.813], [2.737, 7.598, 7.827], [9.898, 2.016, 5.518], [8.343, 3.15, 21.831], [9.817, 10.149, 23.216], [1.848, 10.213, 18.129], [9.818, 3.149, 23.216], [1.979, 8.399, 22.113], [9.289, 3.307, 18.369], [0.612, 4.897, 23.584], [3.092, 6.649, 21.828], [1.727, 1.454, 20.004], [5.813, 6.651, 21.634], [8.671, 1.4, 23.644], [3.42, 4.899, 23.642], [8.341, 6.652, 21.832], [5.038, 9.573, 14.158], [5.503, 3.351, 19.631], [2.999, 8.264, 17.979], [0.612, 8.4, 23.587], [1.58, 6.563, 17.866], [5.812, 10.149, 21.635], [8.229, 8.04, 18.241], [7.07, 4.59, 19.925], [0.436, 6.77, 19.551], [0.566, 3.148, 21.628], [5.861, 1.399, 23.591], [3.095, 3.149, 21.828], [8.672, 8.401, 23.645], [4.566, 3.148, 23.218], [7.124, 8.805, 19.759], [7.23, 1.4, 22.12], [3.419, 1.4, 23.641], [4.21, 3.395, 17.545], [4.493, 8.908, 16.716], [7.231, 4.9, 22.118], [6.751, 3.037, 17.927], [3.002, 4.913, 18.263], [0.423, 10.09, 19.549], [0.563, 10.148, 21.629], [1.368, 4.894, 19.894], [0.564, 6.65, 21.629], [8.673, 4.902, 23.644], [3.339, 9.911, 15.214], [7.228, 8.401, 22.121], [1.982, 4.898, 22.113], [9.767, 1.256, 19.712], [8.184, 1.528, 18.456], [2.833, 1.477, 18.235], [10.02, 8.272, 16.762], [4.563, 10.149, 23.219], [9.784, 8.478, 19.608], [3.669, 1.017, 16.408], [2.493, 6.087, 14.755], [7.878, 4.842, 18.001], [1.98, 1.4, 22.112], [9.817, 6.65, 23.216], [4.192, 9.136, 19.286], [5.861, 4.898, 23.588], [5.844, 2.217, 14.692], [4.564, 6.648, 23.218], [5.816, 3.148, 21.634], [5.727, 10.207, 19.494], [0.072, 7.753, 14.059], [4.059, 4.658, 19.833], [3.419, 8.399, 23.64], [9.308, 6.179, 18.56], [0.612, 1.4, 23.584], [7.027, 1.441, 20.047], [1.762, 8.319, 19.918], [7.246, 8.601, 16.651], [0.393, 3.028, 19.553], [3.091, 10.15, 21.829], [8.34, 10.15, 21.832], [5.86, 8.399, 23.594], [0.693, 8.723, 11.107], [7.504, 4.703, 16.043], [5.742, 7.358, 16.426], [6.822, 6.538, 17.997], [4.633, 4.49, 11.143], [1.879, 10.419, 11.633], [8.096, 6.986, 14.406], [9.004, 10.276, 17.729], [0.897, 6.924, 15.638], [5.467, 2.051, 16.586], [8.713, 5.036, 14.495], [4.078, 6.503, 17.632], [7.004, 2.152, 13.13], [2.16, 8.553, 16.055], [4.575, 8.155, 9.642], [6.438, 0.582, 17.641], [10.31, 5.21, 15.551], [4.012, 5.153, 12.807], [1.699, 3.126, 18.022], [10.581, 1.346, 13.958], [8.68, 2.68, 14.023], [2.105, 0.099, 13.844], [4.48, 1.498, 19.345]]}, "run_times": ["melt and quench of 2 cells with the learned potential PET-MAD, 64 runs (167 atoms): 2,199 to 8,080 s each on 4 vCPUs (AMD EPYC, Intel Xeon).", "r²SCAN relaxation in VASP, 128 runs (167 atoms): 835 to 5,429 s each on 16 vCPUs (AMD EPYC, Intel Xeon).", "HSE06 single point in VASP, 4 runs (167 atoms): 1,705 to 3,071 s each on 16 vCPUs (AMD EPYC, Intel Xeon)."]}